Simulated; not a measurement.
{"formula": "C13H17ClN4O", "space_group": "P-1", "property": "electric field gradients and quadrupole couplings", "method": {"name": "r²SCAN+rVV10", "program": "dft", "known_error": "In our tests on 74 crystals, 83 quadrupole couplings of various elements lay typically 10% from the measured ones, and within 25% four times in five, though small ones can be far off."}, "notes": ["The gradients are for atoms at rest. Vzz is the tensor's principal value of largest size. A coupling is the size of eQVzz/h, for the isotope's tabulated quadrupole moment Q (Stone, IAEA, INDC(NDS)-0833, 2021). A site's number counts its element's sites in the structure's order.", "Our tests had no ²H, and no ¹⁴N in a molecule. Where water or a CH₃, NH₃ or NH₄ group turns, a measured coupling is an average, and can be far smaller.", "The remaining notes are on the crystal's structure and ground state.", "In a crystal of molecules, the gap in r²SCAN+rVV10 was typically 35 to 45% narrower than by G₀W₀ in our tests."], "caution": "Some of these results are doubtful; see the notes after them.", "structure": {"cell": {"a": 8.987, "b": 8.855, "c": 9.794, "alpha": 91.55, "beta": 95.85, "gamma": 116.69}, "sites": [["C", "2i", 0.0105, 0.2451, 0.0426], ["C", "2i", 0.1684, 0.7389, 0.4358], ["C", "2i", 0.1984, 0.3421, 0.0335], ["C", "2i", 0.1963, 0.9138, 0.8083], ["C", "2i", 0.2211, 0.3867, 0.8848], ["C", "2i", 0.2139, 0.6589, 0.541], ["C", "2i", 0.2544, 0.0059, 0.6968], ["C", "2i", 0.2714, 0.505, 0.1305], ["C", "2i", 0.2846, 0.232, 0.0762], ["C", "2i", 0.2826, 0.8301, 0.3482], ["C", "2i", 0.3734, 0.6729, 0.5552], ["C", "2i", 0.4293, 0.0632, 0.7199], ["C", "2i", 0.4433, 0.8418, 0.366], ["H", "2i", 0.0569, 0.1943, 0.2453], ["H", "2i", 0.0444, 0.7329, 0.4253], ["H", "2i", 0.1271, 0.5878, 0.6112], ["H", "2i", 0.1596, 0.4646, 0.8539], ["H", "2i", 0.1687, 0.2733, 0.8132], ["H", "2i", 0.1799, 0.0251, 0.6119], ["H", "2i", 0.2087, 0.5832, 0.1042], ["H", "2i", 0.22, 0.1064, 0.0214], ["H", "2i", 0.26, 0.4759, 0.2378], ["H", "2i", 0.25, 0.8922, 0.2654], ["H", "2i", 0.2889, 0.2164, 0.1865], ["H", "2i", 0.3353, 0.8873, 0.9874], ["H", "2i", 0.3548, 0.4577, 0.8763], ["H", "2i", 0.4048, 0.5796, 0.1212], ["H", "2i", 0.4136, 0.2912, 0.0517], ["H", "2i", 0.3979, 0.2325, 0.5134], ["H", "2i", 0.4204, 0.6143, 0.6323], ["O", "2i", 0.0972, 0.7696, 0.052], ["N", "2i", 0.0332, 0.8256, 0.8363], ["N", "2i", 0.332, 0.9212, 0.8889], ["N", "2i", 0.4759, 0.0134, 0.8379], ["N", "2i", 0.4824, 0.7631, 0.4696], ["Cl", "2i", 0.1956, 0.2568, 0.4481]], "relaxed_in": "r²SCAN+rVV10", "starting_structure": "a measured one from the Crystallography Open Database"}, "values": {"sites": {"C1": {"Vzz_1e21_V_per_m2": 3.67, "asymmetry": 0.8}, "C2": {"Vzz_1e21_V_per_m2": 4.42, "asymmetry": 0.12}, "C3": {"Vzz_1e21_V_per_m2": 0.6, "asymmetry": 0.52}, "C4": {"Vzz_1e21_V_per_m2": -1.9, "asymmetry": 0.63}, "C5": {"Vzz_1e21_V_per_m2": 0.71, "asymmetry": 0.21}, "C6": {"Vzz_1e21_V_per_m2": 2.81, "asymmetry": 0.09}, "C7": {"Vzz_1e21_V_per_m2": -1.1, "asymmetry": 0.81}, "C8": {"Vzz_1e21_V_per_m2": 1.04, "asymmetry": 0.42}, "C9": {"Vzz_1e21_V_per_m2": 0.86, "asymmetry": 0.25}, "C10": {"Vzz_1e21_V_per_m2": 3.12, "asymmetry": 0.37}, "C11": {"Vzz_1e21_V_per_m2": -3.28, "asymmetry": 0.78}, "C12": {"Vzz_1e21_V_per_m2": -1.06, "asymmetry": 0.78}, "C13": {"Vzz_1e21_V_per_m2": -2.97, "asymmetry": 0.72}, "H1": {"Vzz_1e21_V_per_m2": 2.84, "asymmetry": 0.22, "isotope": "2H", "quadrupole_coupling_size_MHz": 0.197, "highest_NQR_line_MHz": 0.158}, "H2": {"Vzz_1e21_V_per_m2": 2.68, "asymmetry": 0.03, "isotope": "2H", "quadrupole_coupling_size_MHz": 0.185, "highest_NQR_line_MHz": 0.141}, "H3": {"Vzz_1e21_V_per_m2": 2.9, "asymmetry": 0.06, "isotope": "2H", "quadrupole_coupling_size_MHz": 0.201, "highest_NQR_line_MHz": 0.153}, "H4": {"Vzz_1e21_V_per_m2": 2.82, "asymmetry": 0.04, "isotope": "2H", "quadrupole_coupling_size_MHz": 0.195, "highest_NQR_line_MHz": 0.148}, "H5": {"Vzz_1e21_V_per_m2": 2.79, "asymmetry": 0.03, "isotope": "2H", "quadrupole_coupling_size_MHz": 0.193, "highest_NQR_line_MHz": 0.146}, "H6": {"Vzz_1e21_V_per_m2": 2.83, "asymmetry": 0.08, "isotope": "2H", "quadrupole_coupling_size_MHz": 0.196, "highest_NQR_line_MHz": 0.151}, "H7": {"Vzz_1e21_V_per_m2": 2.69, "asymmetry": 0.03, "isotope": "2H", "quadrupole_coupling_size_MHz": 0.186, "highest_NQR_line_MHz": 0.141}, "H8": {"Vzz_1e21_V_per_m2": 2.86, "asymmetry": 0.03, "isotope": "2H", "quadrupole_coupling_size_MHz": 0.197, "highest_NQR_line_MHz": 0.15}, "H9": {"Vzz_1e21_V_per_m2": 2.69, "asymmetry": 0.05, "isotope": "2H", "quadrupole_coupling_size_MHz": 0.186, "highest_NQR_line_MHz": 0.142}, "H10": {"Vzz_1e21_V_per_m2": 2.82, "asymmetry": 0.06, "isotope": "2H", "quadrupole_coupling_size_MHz": 0.195, "highest_NQR_line_MHz": 0.149}, "H11": {"Vzz_1e21_V_per_m2": 2.72, "asymmetry": 0.03, "isotope": "2H", "quadrupole_coupling_size_MHz": 0.188, "highest_NQR_line_MHz": 0.143}, "H12": {"Vzz_1e21_V_per_m2": 3.14, "asymmetry": 0.13, "isotope": "2H", "quadrupole_coupling_size_MHz": 0.217, "highest_NQR_line_MHz": 0.169}, "H13": {"Vzz_1e21_V_per_m2": 2.83, "asymmetry": 0.03, "isotope": "2H", "quadrupole_coupling_size_MHz": 0.196, "highest_NQR_line_MHz": 0.148}, "H14": {"Vzz_1e21_V_per_m2": 2.8, "asymmetry": 0.03, "isotope": "2H", "quadrupole_coupling_size_MHz": 0.193, "highest_NQR_line_MHz": 0.147}, "H15": {"Vzz_1e21_V_per_m2": 2.81, "asymmetry": 0.03, "isotope": "2H", "quadrupole_coupling_size_MHz": 0.194, "highest_NQR_line_MHz": 0.147}, "H16": {"Vzz_1e21_V_per_m2": 2.14, "asymmetry": 0.19, "isotope": "2H", "quadrupole_coupling_size_MHz": 0.148, "highest_NQR_line_MHz": 0.118}, "H17": {"Vzz_1e21_V_per_m2": 2.83, "asymmetry": 0.08, "isotope": "2H", "quadrupole_coupling_size_MHz": 0.196, "highest_NQR_line_MHz": 0.151}, "O": {"Vzz_1e21_V_per_m2": -15.6, "asymmetry": 0.11, "isotope": "17O", "quadrupole_coupling_size_MHz": 9.63, "highest_NQR_line_MHz": 2.88}, "N1": {"Vzz_1e21_V_per_m2": -7.14, "asymmetry": 0.54, "isotope": "14N", "quadrupole_coupling_size_MHz": 3.53, "highest_NQR_line_MHz": 3.12}, "N2": {"Vzz_1e21_V_per_m2": -5.78, "asymmetry": 0.96, "isotope": "14N", "quadrupole_coupling_size_MHz": 2.86, "highest_NQR_line_MHz": 2.83}, "N3": {"Vzz_1e21_V_per_m2": -7.99, "asymmetry": 0.92, "isotope": "14N", "quadrupole_coupling_size_MHz": 3.95, "highest_NQR_line_MHz": 3.87}, "N4": {"Vzz_1e21_V_per_m2": 2.58, "asymmetry": 0.05, "isotope": "14N", "quadrupole_coupling_size_MHz": 1.28, "highest_NQR_line_MHz": 0.973}, "Cl": {"Vzz_1e21_V_per_m2": 3.42, "asymmetry": 0.72, "Vzz_axis": "at 17° to the line to its nearest atom, an H", "isotope": "35Cl", "quadrupole_coupling_size_MHz": 6.76, "highest_NQR_line_MHz": 3.66}}}, "ground_state": {"method": "r²SCAN+rVV10", "program": "dft", "energy_above_hull_meV_per_atom": 174, "magnetic_order": "none"}, "notes_on_the_results": {"notes": ["By Löwdin's projections, Cl's p orbital along the axis of Vzz holds 1.83 electrons, and the two across it 1.93 each on average. These counts move charge from anions to cations, so they compare only between sites with like neighbours, and to about 0.03 electron. In our tests an imbalance of under 0.2 electron followed the gradient poorly.", "Where the asymmetry is near 1, Vzz's sign and axis say little."]}, "run_times": {"this_property": ["r²SCAN+rVV10 single point with electric field gradients (72 atoms, 60 k-points): 22 s on 16 vCPUs (AMD EPYC).", "r²SCAN+rVV10 single point (72 atoms, 60 k-points): 47 s on 16 vCPUs (Intel Xeon).", "Together these used 18 vCPU-minutes."]}}